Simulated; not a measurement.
{"formula": "C9H17NO6", "space_group": "P2_1", "property": "electronic permittivity and Born charges", "method": {"name": "HSE06 perturbation theory, with the ions held, on the structure from r²SCAN+rVV10", "program": "dft", "known_error": "In our tests of HSE06 on 19 crystals without moments, the electronic permittivity was typically 2% from the measured one, and at worst 35% too low, but no tested crystal was molecular or hydrogen-bonded."}, "notes": ["The indices and the reflectance, at normal incidence, hold well below the gap and above the vibrations, and the polarisability is by Clausius and Mossotti's relation. A single permittivity is a mean over directions, and the single index and the reflectance follow from the mean electronic permittivity. The principal indices are listed lowest first, and the birefringence is their spread.", "Tensors have x along a and y in the plane of a and b, and a Born tensor is that of the atom at its site's listed position, with a row for each direction of the field. An element's sites are numbered in the structure's order.", "The structure's stability wasn't tested in HSE06.", "The remaining notes are on the crystal's structure and ground state.", "The gap in r²SCAN+rVV10 is typically 20 to 30% too narrow, by our tests."], "structure": {"cell": {"a": 4.753, "b": 16.596, "c": 6.528, "beta": 100.17}, "sites": [["C", "2a", -0.0043, 0, 0.2724], ["C", "2a", 0.0178, 0.7551, 0.1664], ["C", "2a", 0.0573, 0.1655, 0.8216], ["C", "2a", 0.1327, 0.9499, 0.6321], ["C", "2a", 0.1987, 0.2051, 0.1763], ["C", "2a", 0.2927, 0.1525, 1.0103], ["C", "2a", 0.2481, 0.9758, 0.4371], ["C", "2a", 0.3817, 0.9345, 0.8086], ["C", "2a", 0.4237, 0.2219, 0.3662], ["H", "2a", 0.0079, 0.1789, 0.2217], ["H", "2a", 0.0471, 0.8136, 0.8837], ["H", "2a", 0.0157, 1.0018, 0.6791], ["H", "2a", 0.0774, 0.2933, 0.7284], ["H", "2a", 0.1276, 0.628, 0.1647], ["H", "2a", 0.1218, 0.1506, 0.6741], ["H", "2a", 0.2319, 0.3979, 0.4794], ["H", "2a", 0.3229, 0.0899, 0.0583], ["H", "2a", 0.2465, 0.7671, 0.1961], ["H", "2a", 0.2765, 0.318, 0.0553], ["H", "2a", 0.2168, 0.4747, 1.0115], ["H", "2a", 0.3376, 0.2575, 0.4811], ["H", "2a", 0.38, 0.9093, 0.2231], ["H", "2a", 0.3805, 0.0296, 0.4763], ["H", "2a", 0.4996, 0.1738, 0.9798], ["H", "2a", 0.395, 0.7548, 0.6746], ["H", "2a", 0.4973, 0.6646, 0.5642], ["O", "2a", 0.0276, 0.4576, 0.8978], ["O", "2a", 0.0444, 0.3815, 0.4025], ["O", "2a", 0.1635, 0.5544, 0.6945], ["O", "2a", 0.3943, 0.8706, 0.9129], ["O", "2a", 0.4158, 0.9127, 0.3743], ["O", "2a", 0.4371, 0.491, 0.1621], ["N", "2a", 0.1015, 0.2805, 0.0537]], "relaxed_in": "r²SCAN+rVV10", "starting_structure": "a measured one from the Crystallography Open Database"}, "values": {"electronic_permittivity": 2.44, "refractive_index": 1.56, "principal_refractive_indices": [1.523, 1.56, 1.6], "birefringence": 0.076, "reflectance_below_the_gap": 0.048, "electronic_polarisability_Å3_per_formula_unit": 19.6, "electronic_permittivity_tensor": [[2.39, 0, 0.11], [0, 2.43, 0], [0.11, 0, 2.49]], "born_charges_e": [{"site": "C1", "mean": 1.58, "tensor": [[1.08, -0.57, 0.26], [-0.86, 1.57, 0.64], [0.29, 0.73, 2.07]]}, {"site": "C2", "mean": 0.3, "tensor": [[0.22, -0.03, 0.08], [0, 0.2, -0.17], [0.06, -0.14, 0.48]]}, {"site": "C3", "mean": 0.02, "tensor": [[0.06, 0.03, -0.05], [0.07, 0.01, 0], [-0.01, -0.01, 0]]}, {"site": "C4", "mean": 0.43, "tensor": [[0.49, 0.56, -0.06], [0.46, 0.59, 0.11], [-0.26, 0.26, 0.2]]}, {"site": "C5", "mean": 0.4, "tensor": [[0.22, -0.11, 0.14], [-0.11, 0.6, -0.15], [0.12, -0.21, 0.4]]}, {"site": "C6", "mean": 0.05, "tensor": [[0.16, 0.13, -0.02], [0.05, -0.02, -0.04], [0, -0.01, 0]]}, {"site": "C7", "mean": 0.36, "tensor": [[0.42, -0.43, -0.42], [-0.23, 0.58, 0.35], [-0.43, 0.2, 0.09]]}, {"site": "C8", "mean": 1.67, "tensor": [[1.36, 0.82, 0.39], [0.66, 2.33, -0.66], [0.73, -0.47, 1.33]]}, {"site": "C9", "mean": -0.04, "tensor": [[-0.01, 0.02, -0.07], [0.01, -0.06, 0.05], [-0.05, 0.03, -0.06]]}, {"site": "H1", "mean": 0.04, "tensor": [[-0.05, 0.02, -0.03], [0, 0.13, -0.01], [-0.01, -0.01, 0.04]]}, {"site": "H2", "mean": 0.55, "tensor": [[0.75, 0.31, -0.13], [0.46, 0.57, -0.18], [-0.14, -0.14, 0.33]]}, {"site": "H3", "mean": 0.04, "tensor": [[0.06, -0.05, -0.02], [0.05, -0.01, -0.03], [0, -0.09, 0.08]]}, {"site": "H4", "mean": 0.05, "tensor": [[0.03, -0.05, 0], [-0.08, 0.06, -0.03], [0.05, 0, 0.06]]}, {"site": "H5", "mean": 0.02, "tensor": [[-0.04, 0.05, 0], [0.07, 0.02, -0.03], [-0.02, -0.01, 0.07]]}, {"site": "H6", "mean": 0.02, "tensor": [[0.04, 0.02, 0.03], [0.05, 0.09, -0.07], [0.07, -0.03, -0.07]]}, {"site": "H7", "mean": 0.6, "tensor": [[0.97, 0.11, 0.32], [0.08, 0.28, 0.05], [0.23, 0.06, 0.55]]}, {"site": "H8", "mean": 0.06, "tensor": [[0.13, 0.01, -0.01], [-0.03, -0.02, 0.08], [-0.02, 0.05, 0.07]]}, {"site": "H9", "mean": 0.03, "tensor": [[-0.08, -0.05, -0.01], [-0.06, 0.08, 0.03], [-0.06, 0, 0.08]]}, {"site": "H10", "mean": 0.51, "tensor": [[0.72, 0.39, 0.02], [0.53, 0.63, 0.05], [0.15, 0.07, 0.19]]}, {"site": "H11", "mean": 1.06, "tensor": [[1.36, 0.2, 1.07], [-0.21, 0.24, -0.22], [1.19, 0.29, 1.58]]}, {"site": "H12", "mean": 0.01, "tensor": [[0.04, 0.03, 0.03], [0.05, 0.07, -0.11], [0.06, -0.15, -0.07]]}, {"site": "H13", "mean": 0.51, "tensor": [[0.45, 0.02, -0.05], [0, 0.35, 0.05], [-0.03, 0.15, 0.73]]}, {"site": "H14", "mean": 0.04, "tensor": [[0.06, 0.04, 0.02], [-0.06, -0.06, -0.05], [-0.02, -0.04, 0.13]]}, {"site": "H15", "mean": -0.03, "tensor": [[-0.15, -0.13, 0.02], [-0.07, 0.04, 0], [0.01, 0.01, 0.01]]}, {"site": "H16", "mean": 0.03, "tensor": [[-0.04, 0.07, 0.06], [0.06, 0.12, -0.01], [0, 0.01, 0.02]]}, {"site": "H17", "mean": 0.05, "tensor": [[0.13, -0.02, -0.04], [-0.01, -0.02, -0.08], [-0.06, -0.1, 0.04]]}, {"site": "O1", "mean": -1.46, "tensor": [[-1.19, -0.26, -0.52], [0, -0.89, 0.75], [-0.79, 0.38, -2.29]]}, {"site": "O2", "mean": -1.04, "tensor": [[-1.26, 0.38, -0.21], [0.36, -0.94, 0.06], [-0.11, 0, -0.92]]}, {"site": "O3", "mean": -1.18, "tensor": [[-1.17, -0.43, -0.09], [-0.68, -1.43, 0.04], [0.09, 0.26, -0.95]]}, {"site": "O4", "mean": -1.49, "tensor": [[-1.2, -0.21, 0.1], [0.05, -2.02, 0.72], [-0.2, 0.48, -1.25]]}, {"site": "O5", "mean": -1.01, "tensor": [[-1.18, 0.34, 0.01], [0.3, -0.86, -0.14], [0.06, -0.24, -0.99]]}, {"site": "O6", "mean": -1.51, "tensor": [[-1.75, 0.5, -0.78], [0.76, -1.38, 0.28], [-0.8, -0.05, -1.39]]}, {"site": "N", "mean": -0.68, "tensor": [[-0.63, 0.04, -0.03], [0.07, -0.85, -0.15], [-0.09, -0.09, -0.55]]}]}, "ground_state": {"method": "r²SCAN+rVV10", "program": "dft", "energy_above_hull_meV_per_atom": 132, "magnetic_order": "none"}, "notes_on_the_results": {"notes": ["The remaining notes are on the crystal's structure and ground state.", "Its volume ends 7% smaller than in the measured structure from which it began. The calculation leaves out thermal and zero-point expansion."]}, "run_times": {"this_property": ["HSE06 single point (66 atoms, 6 k-points): 32 s on 16 vCPUs (Intel Xeon).", "HSE06 DFPT permittivity and Born charges with their ground state (66 atoms, 6 k-points, further k-points of its own for the field's response): 2.5 min on 16 vCPUs (Intel Xeon).", "Together these used 49 vCPU-minutes."]}}